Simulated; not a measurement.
{"formula": "V2Mo2Al", "space_group": "C2/m", "property": "relaxed structure and formation energy", "method": {"name": "r²SCAN", "program": "dft", "known_error": "On magnetic metals in our tests, it missed measured formation enthalpies by 0.08 eV per atom and volumes by 2% on average. Its competing phases and elements may have used any of our builds. Put on one zero, their energies agreed within 0.13 meV per atom in nine of ten, but about one magnetic run in fifty ended in another state."}, "notes": ["A learned potential took the relaxation's first steps, and DFT finished it. No distortion of lower symmetry was looked for, except any that an order of spins or orbitals brings, so the crystal may be unstable against one.", "The hull is built from a list of measured and predicted phases of these elements, in the same method. Most of those were relaxed by a learned potential and then loosely by DFT, which in a few left the potential's cell as it was.", "In our tests the cohesive energies of 22 transition metals missed by 0.4 eV per atom on average, and a compound carries its elements' errors in proportion.", "The states at the Fermi level are averaged over about 0.1 eV.", "The formation energy is relative to bcc V, bcc Mo and fcc Al.", "Our list of phases has no other structure of this formula, so none was compared."], "caution": "Some of these results are doubtful; see the notes after them.", "structure": {"cell": {"a": 12.925, "b": 4.31, "c": 2.644, "beta": 97.94}, "sites": [["V", "4i", 0.3989, 0, 0.5669], ["Mo", "4i", 0.1987, 0, 0.8036], ["Al", "2a", 0, 0, 0]], "relaxed_in": "r²SCAN", "before_relaxation": {"source": "a calculated one from the Alexandria database", "space_group": "C2/m", "cell": {"a": 12.941, "b": 4.341, "c": 2.657, "beta": 97.97}, "sites": [["V", "4i", 0.399, 0, 0.5686], ["Mo", "4i", 0.1985, 0, 0.8011], ["Al", "2a", 0, 0, 0]]}}, "values": {"formation_energy_eV_per_atom": -0.148, "energy_above_hull_meV_per_atom": 99, "cohesive_energy_eV_per_atom": 4.99, "band_gap_eV": 0.0, "states_at_fermi_level_per_eV_per_atom": 0.58, "unenhanced_sommerfeld_coefficient_mJ_per_K2_per_mol_of_atoms": 1.36, "density_g_per_cm3": 7.3, "volume_Å3_per_atom": 14.58, "magnetic_order": "antiferromagnetic", "kind_of_order_is_decided_in_this_method": false, "net_moment_μB_per_formula_unit": 0.0, "dimensions_of_bonding": 3, "is_polar": false, "nearest_neighbours_Å": {"V–Mo": 2.62, "Al–Al": 2.64}, "neighbours": {"V": "6 Mo at 2.62 to 3.10 Å, 4 V (2 at 2.64, 1 at 2.68 and 1 at 3.23 Å) and 4 Al (2 at 2.69 and 2 at 3.02 Å)", "Mo": "6 V at 2.62 to 3.10 Å, 6 Mo (2 at 2.64, 2 at 2.66 and 2 at 3.09 Å) and 2 Al at 2.69 and 3.10 Å", "Al": "2 Al at 2.64 Å, 4 Mo (2 at 2.69 and 2 at 3.10 Å) and 8 V (4 at 2.69 and 4 at 3.02 Å)"}, "lowest_mixture_of_other_formulas": [{"formula": "VMo5Al2", "space_group": "P-4m2", "share_of_atoms": 0.448, "formation_energy_eV_per_atom": -0.274, "structure_is_from": "OQMD"}, {"formula": "V3Al", "space_group": "Fm-3m", "share_of_atoms": 0.352, "formation_energy_eV_per_atom": -0.278, "structure_is_from": "our own calculations"}, {"formula": "V2Mo3", "space_group": "R-3m", "share_of_atoms": 0.2, "formation_energy_eV_per_atom": -0.137, "structure_is_from": "Alexandria"}], "energy_above_that_mixture_meV_per_atom": 99}, "notes_on_the_results": {"notes": ["The magnetic order is undecided, since the lowest states are too close to rank with confidence. Only some starts reach its moments, and DFT often gives such a metal moments that the real one lacks, so this one's may not be real."]}, "run_times": {"relaxation_and_ground_state": ["The learned potential PET-OMat, first guess at the structure, which DFT may not use (5 atoms): 7 s on 4 vCPUs (AMD EPYC).", "r²SCAN single point, 11 runs (5 atoms): from 9 s (120 k-points, spin-polarised) to 28 s (1,344 k-points) on 4 vCPUs (Intel Xeon), summing to 3.0 min.", "r²SCAN single point, 11 runs (10 atoms, spin-polarised): from 7 s (240 k-points, light settings) to 33 s (672 k-points) on 16 vCPUs (Intel Xeon), summing to 3.1 min.", "r²SCAN relaxation, 3 runs: from 11 s (5 atoms, 528 k-points, 6 steps) to 41 s (10 atoms, 672 k-points, spin-polarised, 5 steps) on 16 vCPUs (Intel Xeon), summing to 64 s.", "r²SCAN single point with band energies (10 atoms, 672 k-points, bands at 404 k-points, spin-polarised): 41 s on 16 vCPUs (Intel Xeon).", "Together these used 90 vCPU-minutes."]}}